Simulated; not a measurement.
{"formula": "Ti2VPd9", "space_group": "P4/mmm", "property": "orbital make-up of the electronic states", "method": {"name": "r²SCAN, with Löwdin's projections of the states", "program": "our DFT code", "known_error": "In our tests on 61 crystals, our DFT code and VASP agreed within 0.05 eV on a centre and 1 point on a share nine times in ten, but another choice of orbitals often changes a share by 10 to 60% of itself, and typically moves a centre by 0.1 eV, or by 0.3 for an early metal's d and 0.7 for a metal's p."}, "notes": ["Our DFT code projects the states on free atoms' orbitals, made orthogonal by Löwdin's method, and our own script averages over energy, so counts and shares are approximate.", "A shell's centre is the mean energy of the middle 80% of its filled states, over all its element's atoms, and its marks are the means around their 10% and 90% points. Its count includes its share of the bonds, so a formally empty shell has one too.", "Energies are from the Fermi level, and states are counted down to −12 eV, or −17 for Ti 3d and V 3d. A shell may have gaps between its marks, so its centre is a mean and needn't be a level. Weight in a distant band can pull a mark far out, and the centre too.", "Densities of states are of both spins, and are converged to about 5%, except beside narrow peaks and in dips. Those at the Fermi level are averaged over about 0.1 eV, so beside a steep edge they take in its tail.", "The rest of the states lies in shells that aren't named, such as most elements' outer s, or in no orbital, as between the atoms. Most metals' empty p shells aren't projected on, so their neighbours' counts and shares take in part of that weight.", "The remaining notes are on the crystal's structure and ground state.", "r²SCAN can give a metal moments that are too large, or that the real one lacks, and can choose the wrong order."], "caution": "The crystal's structure or ground state is in some doubt; see the notes after the results.", "values": {"filled_shells": {"Ti 3d": {"electrons_per_atom": 2.6, "centre_eV": -2.72, "lower_mark_eV": -5.1, "upper_mark_eV": -0.6}, "V 3d": {"electrons_per_atom": 3.6, "centre_eV": -1.84, "lower_mark_eV": -4.7, "upper_mark_eV": -0.3}, "Pd 4d": {"electrons_per_atom": 9.3, "centre_eV": -3.3, "lower_mark_eV": -5.1, "upper_mark_eV": -1.3}}, "states_at_the_fermi_level_per_eV_per_atom": 0.26, "mean_states_per_eV_per_atom_in_ranges_from_the_fermi_level": {"−1.5 to 0 eV": 0.85, "−0.3 to 0 eV": 0.36, "0 to 0.3 eV": 0.24, "0 to 1.5 eV": 1.08}, "shares_at_the_fermi_level_percent": {"V 3d": 33, "Ti 3d": 23, "Pd 4d": 23, "the rest": 21}, "states_at_the_fermi_level_per_eV_per_atom_of_its_element": {"Ti 3d": 0.36, "V 3d": 1.05, "Pd 4d": 0.08}}, "structure": {"cell": {"a": 3.892, "c": 11.674}, "sites": [["Ti", "2g", 0, 0, 0.3314], ["V", "1a", 0, 0, 0], ["Pd", "1c", 0.5, 0.5, 0], ["Pd", "2e", 0, 0.5, 0.5], ["Pd", "2h", 0.5, 0.5, 0.3341], ["Pd", "4i", 0, 0.5, 0.1684]], "relaxed_in": "r²SCAN", "starting_structure": "a calculated one from the Alexandria database"}, "ground_state": {"method": "r²SCAN", "program": "our DFT code", "energy_above_hull_meV_per_atom": 0, "magnetic_order": "antiferromagnetic", "kind_of_order_is_decided_in_this_method": false}, "notes_on_the_results": {"notes": ["Within 1.5 eV of the Fermi level the density of states, per eV and atom and averaged over about 0.1 eV, is highest (1.96) at +0.90 eV. Within 1.5 eV of the Fermi level it is lowest (0.22) at +0.15 eV.", "The remaining notes are on the crystal's structure and ground state.", "The magnetic order is undecided, since the lowest states are too close to rank with confidence."]}, "run_times": {"this_property": ["Our DFT code, r²SCAN single point with density of states (24 atoms, 243 k-points, 867-point k-mesh for the density of states, spin-polarised): 2.3 min on 16 vCPUs (Intel Xeon)."]}}